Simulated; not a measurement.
{"formula": "Pd3Pb", "space_group": "Pm-3m", "property": "relaxed structure and ground state", "method": {"name": "BEEF-vdW", "program": "VASP 6.6.1", "in_general": "The crystal is relaxed with density functional theory in VASP, a plane-wave PAW code, using BEEF-vdW, a nonlocal van der Waals functional that was trained on molecules, solids and surfaces, with spin. DFT starts from a learned potential's guess (PET-MAD or PET-OMat) where that lies near the starting structure, and from the starting structure too where the guess goes far. A few collinear magnetic orders are tried wherever a moment survives, and the relaxation keeps the starting symmetry unless such an order lowers it. All this is at 0 K, for perfectly ordered crystals, without zero-point energy, spin–orbit coupling or a Hubbard U. VASP gives the energies, forces and stresses, and our own optimiser moves the atoms and the cell, with the stress corrected for the finite cutoff."}, "values": {"volume_Å3_per_atom": 17.94, "density_g_per_cm3": 12.18, "formation_energy_eV_per_atom": -0.288, "band_gap_eV": 0.0, "magnetic_order": "none"}, "structure": {"cell": {"a": 4.156}, "sites": [["Pd", "3c", 0, 0.5, 0.5], ["Pb", "1a", 0, 0, 0]], "relaxed_in": "BEEF-vdW", "starting_structure": "a measured one from the Crystallography Open Database", "before_relaxation": {"space_group": "Pm-3m", "cell": {"a": 4.014}, "sites": [["Pd", "3c", 0, 0.5, 0.5], ["Pb", "1a", 0, 0, 0]]}}, "measured": ["Measured at an unlisted temperature: a = 4.014 Å (Zeitschrift für Metallkunde 37, 137, 1946; COD 1538795). Cells that old were often given in kX units, and so may be 0.2% too short. The relaxed volume is 11.0% larger."], "notes_on_the_results": {"notes": ["Relaxed Pd₃Pb: space group Pm-3m, 4 atoms in the primitive cell, 17.94 Å³ per atom, 12.18 g/cm³", "Neighbours: Pd has 8 Pd at 2.94 Å and 4 Pb at 2.94 Å [cuboctahedron]. Pb has 12 Pd at 2.94 Å [cuboctahedron].", "Formation energy: −0.288 eV per atom, from fcc Pd (space group Fm-3m, ferromagnetic in BEEF-vdW, unlike the real metal) and fcc Pb (space group Fm-3m).", "Magnetism: no moments. No lower state came from starting with parallel spins.", "Band gap (BEEF-vdW): none, as the valence and conduction bands overlap, by at least 0.69 eV. The density of states at the Fermi level, averaged over about 0.1 eV, is 0.17 per eV per atom."]}, "run_times": {"this_calculation": ["VASP, BEEF-vdW single point, 3 runs (4 atoms, light settings): from 13 s (500 k-points) to 30 s (500 k-points, spin-polarised) on 16 vCPUs (Intel Xeon), summing to 63 s.", "The learned potential PET-OMat, finite-difference Hessian to precondition DFT's relaxation, 2 runs (4 atoms): 8 to 9 s each on 4 vCPUs (AMD EPYC).", "VASP, BEEF-vdW relaxation, 2 runs (4 atoms, 3 steps): 98 s (7×7×7 k-mesh) and 1.8 min (1,458 k-points) on 16 vCPUs (AMD EPYC).", "VASP, BEEF-vdW single point with band energies (4 atoms, 686 k-points, bands at 282 k-points): 60 s on 16 vCPUs (Intel Xeon).", "Together these used 89 vCPU-minutes."]}}